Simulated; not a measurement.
{"formula": "MgTaFe4", "space_group": "F-43m", "property": "magnetocrystalline anisotropy and orbital moments", "method": {"name": "r²SCAN with spin–orbit coupling, by second variation with a local stand-in for r²SCAN's exchange–correlation kernel in the spins' response", "program": "dft", "known_error": "We haven't tested its orbital moments against measurements."}, "notes": ["Orbital moments are means over a site's atoms, within atomic spheres, in second variation, and positive where parallel to the atom's spin.", "The finest k-mesh has 512 points, with 56 empty bands and a smearing of 0.1 eV.", "The remaining notes are on the crystal's structure and ground state.", "r²SCAN puts the magnetic metals Cr, Fe and Co too low in energy beside many of their compounds, so one that has been made can seem unstable, most of all where that element is among its competing phases.", "The magnetic orders were compared without spin–orbit coupling, which is strong on Ta, and can change which is lowest.", "r²SCAN can give a metal moments that are too large, or that the real one lacks, and can choose the wrong order."], "structure": {"cell": {"a": 6.836}, "sites": [["Mg", "4a", 0, 0, 0], ["Ta", "4c", 0.25, 0.25, 0.25], ["Fe", "16e", 0.6257, 0.6257, 0.6257]], "relaxed_in": "r²SCAN", "starting_structure": "a calculated one from the Alexandria database"}, "values": {"anisotropy_constant_MJ_per_m3": null, "spin_magnetisation_T": 1.05, "orbital_moments_μB": {"spins along a": {"Ta": -0.056, "Fe": 0.054}}}, "ground_state": {"method": "r²SCAN", "program": "dft", "energy_above_hull_meV_per_atom": 68, "magnetic_order": "ferrimagnetic"}, "notes_on_the_results": {"notes": ["Spin–orbit coupling is added to the collinear state by second variation. In r²SCAN the spin moments within atomic spheres are Mg −0.14, Ta −0.91, Fe 2.29 μB.", "The crystal and its order are cubic, so to second order in the coupling no direction is favoured. The fourth-order constant that is left isn't calculated. In a metal it is usually some hundredths of a MJ/m³, but can be much more where an atom has a large orbital moment."]}, "run_times": {"this_property": ["r²SCAN single point with force-theorem magnetic anisotropy (6 atoms, 8×8×8 k-mesh, spin-polarised): 19 s on 4 vCPUs (AMD EPYC)."]}}